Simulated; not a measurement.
{"formula": "K2SrHfH8", "space_group": "I-4", "property": "relaxed structure and formation energy", "method": {"name": "r²SCAN", "program": "dft", "known_error": "On compounds other than oxides and halides in our tests, it missed measured formation enthalpies by 0.06 eV per atom and volumes by 1.6% on average. Its competing phases and elements may have used any of our builds. Put on one zero, their energies agreed within 0.13 meV per atom in nine of ten, but about one magnetic run in fifty ended in another state."}, "notes": ["A learned potential took the relaxation's first steps, and DFT finished it. No distortion of lower symmetry was looked for, except any that an order of spins or orbitals brings, so the crystal may be unstable against one.", "The values with spin–orbit coupling rest on a further run, with no atom moved. All the others leave it out.", "The hull is built from a list of measured and predicted phases of these elements, in the same method. Most of those were relaxed by a learned potential and then loosely by DFT, which in a few left the potential's cell as it was.", "In our tests the cohesive energies of 22 transition metals missed by 0.4 eV per atom on average, and a compound carries its elements' errors in proportion.", "The formation energy leaves out zero-point energy, which matters with so much hydrogen.", "A label such as K1 counts that element's sites, in the structure's order.", "The formation energy is relative to bcc K, fcc Sr (ferromagnetic in r²SCAN, unlike the real metal; the moments lower that metal by about 8 meV per Sr atom), hcp Hf and H₂ molecules.", "Our list of phases has no other structure of this formula, so none was compared.", "The gap in r²SCAN is typically 20 to 30% too narrow, by our tests."], "structure": {"cell": {"a": 6.203, "c": 8.895}, "sites": [["K", "2a", 0, 0, 0], ["K", "2c", 0, 0.5, 0.25], ["Sr", "2b", 0, 0, 0.5], ["Hf", "2d", 0, 0.5, 0.75], ["H", "8g", 0.1233, 0.3707, 0.5688], ["H", "8g", 0.1664, 0.7642, 0.6945]], "relaxed_in": "r²SCAN", "before_relaxation": {"source": "a calculated one, made by putting other elements into a structure from the Materials Project or the Crystallography Open Database and relaxing it with the learned potential PET-OMat", "space_group": "I-4", "cell": {"a": 6.234, "c": 9.007}, "sites": [["K", "2a", 0, 0, 0], ["K", "2c", 0, 0.5, 0.25], ["Sr", "2b", 0, 0, 0.5], ["Hf", "2d", 0, 0.5, 0.75], ["H", "8g", 0.1249, 0.3675, 0.5701], ["H", "8g", 0.1643, 0.7641, 0.6934]]}}, "values": {"formation_energy_eV_per_atom": -0.432, "energy_above_hull_meV_per_atom": 58, "cohesive_energy_eV_per_atom": 2.81, "band_gap_eV": 2.59, "gap_is_direct": false, "least_direct_gap_eV": 2.6, "density_g_per_cm3": 3.42, "volume_Å3_per_atom": 14.26, "magnetic_order": "none", "formation_energy_with_spin_orbit_eV_per_atom": -0.432, "band_gap_with_spin_orbit_eV": 2.59, "least_direct_gap_with_spin_orbit_eV": 2.59, "dimensions_of_bonding": 3, "is_polar": false, "nearest_neighbours_Å": {"Hf–H": 1.96, "Sr–H": 2.49, "K–H": 2.55}, "neighbours": {"K1": "8 H (4 at 2.55 and 4 at 3.16 Å)", "K2": "8 H (4 at 2.58 and 4 at 3.04 Å)", "Sr": "8 H (4 at 2.49 and 4 at 2.50 Å)", "Hf": "8 H (4 at 1.96 and 4 at 2.00 Å) [distorted HfH₈ triangular dodecahedron]", "H1": "1 Hf at 1.96 Å, 1 Sr at 2.50 Å and 2 K at 2.55 and 3.04 Å", "H2": "1 Hf at 2.00 Å, 1 Sr at 2.49 Å and 2 K at 2.58 and 3.16 Å"}, "shortest_distances_of_other_pairs_Å": {"K–K": 3.82, "K–Sr": 3.82, "K–Hf": 3.82, "Sr–Hf": 3.82}, "lowest_mixture_of_other_formulas": [{"formula": "K2HfH6", "space_group": "P-62m", "share_of_atoms": 0.75, "formation_energy_eV_per_atom": -0.433, "structure_is_by_analogy": true}, {"formula": "SrH2", "space_group": "Pnma", "share_of_atoms": 0.25, "formation_energy_eV_per_atom": -0.661, "structure_is_from": "the Materials Project"}], "energy_above_that_mixture_meV_per_atom": 58}, "notes_on_the_results": {"notes": ["Through its 8 H, Sr shares edges with 4 Hf. Through its 8 H, Hf shares edges with 4 Sr. That count leaves out K.", "No moments survive from a start with parallel spins.", "The band gap is indirect, from the zone-boundary point k = (0.5, 0.5, 0) to the zone-boundary point k = (0, 0, 1). The least direct gap lies at the zone-boundary point k = (0, 0, 1). Here k is in the reciprocal axes of the conventional cell."]}, "run_times": {"relaxation_and_ground_state": ["The learned potential PET-MAD, first guess at the structure, which DFT may not use (12 atoms): 15 s on 4 vCPUs (AMD EPYC).", "r²SCAN single point, 3 runs (12 atoms): from 8 s (4×4×4 k-mesh) to 17 s (6×6×6 k-mesh) on 4 vCPUs (Intel Xeon), summing to 39 s.", "r²SCAN relaxation (12 atoms, 4×4×4 k-mesh, 6 steps): 16 s on 4 vCPUs (Intel Xeon).", "r²SCAN single point with band energies, 3 runs (12 atoms, 4×4×4 k-mesh): from 11 s (bands at 15 k-points) to 16 s (bands at 62 k-points) on 4 vCPUs (Intel Xeon), summing to 39 s.", "r²SCAN+SOC single point with band energies (12 atoms, 4×4×4 k-mesh, bands at 9 k-points): 6 s on 16 vCPUs (Intel Xeon).", "Together these used 8.9 vCPU-minutes."]}}